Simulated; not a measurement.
{"formula": "FeBO3", "space_group": "R-3c", "property": "relaxed structure and ground state", "method": {"name": "r²SCAN", "program": "ABINIT 10.8.3", "in_general": "The crystal is relaxed with density functional theory in ABINIT, a plane-wave PAW code, using r²SCAN, a meta-GGA functional, with spin. DFT starts from a learned potential's guess (PET-MAD or PET-OMat) where that lies near the starting structure, and from the starting structure too where the guess goes far. A few collinear magnetic orders are tried wherever a moment survives, and the relaxation keeps the starting symmetry unless such an order lowers it. All this is at 0 K, for perfectly ordered crystals, without zero-point energy, spin–orbit coupling, a Hubbard U or long-range dispersion forces. ABINIT's PAW files are the JTH set, which was made with PBE.", "caveats": ["With this program's PAW files, the formation energies of some oxides, nitrides and fluorides lay 0.04 to 0.07 eV per atom from another program's in tests."]}, "values": {"volume_Å3_per_atom": 8.95, "density_g_per_cm3": 4.26, "formation_energy_eV_per_atom": -2.107, "band_gap_eV": 1.78, "least_direct_gap_eV": 1.78, "magnetic_order": "antiferromagnetic", "net_spin_moment_μB_per_formula_unit": 0.0, "largest_atomic_spin_moment_μB": 3.94}, "structure": {"cell": {"a": 4.626, "c": 14.481}, "sites": [["Fe", "6b", 0, 0, 0], ["B", "6a", 0, 0, 0.25], ["O", "18e", 0.2979, 0, 0.25]], "relaxed_in": "r²SCAN", "starting_structure": "a measured one from the Crystallography Open Database", "before_relaxation": {"space_group": "R-3c", "cell": {"a": 4.626, "c": 14.493}, "sites": [["Fe", "6b", 0, 0, 0], ["B", "6a", 0, 0, 0.25], ["O", "18e", 0.2981, 0, 0.25]]}}, "measured": ["Measured at an unlisted temperature: a = 4.626 Å and c = 14.493 Å (Diehl, Solid State Communications, 1975; COD 1511131). The relaxed volume is 0.1% smaller. In the measured cell, the relaxed fractional coordinates put every atom within 0.01 Å of its measured place."], "notes_on_the_results": {"notes": ["Relaxed FeBO₃: space group R-3c, 10 atoms in the primitive cell, 8.95 Å³ per atom, 4.26 g/cm³", "Neighbours: Fe has 6 O at 2.03 Å [FeO₆ octahedron]. B has 3 O at 1.38 Å. O has 1 B at 1.38 Å and 2 Fe at 2.03 Å. The shortest Fe–Fe distance is 3.60 Å.", "Formation energy: −2.107 eV per atom, from ferromagnetic bcc Fe (space group Im-3m), α-rhombohedral B (space group R-3m) and O₂ molecules.", "Magnetism: antiferromagnetic, with no net moment. Spins are opposed in all of the Fe–Fe pairs at 3.60 Å and in none at 4.63 Å. The spins form alternating (001) layers, 2.4 Å apart. The moments within atomic spheres, whose radii are about 0.4 of each atom's shortest bond and so grow with it, are Fe ±3.94 μB.", "This is the lowest state found from seven collinear starts. On the structure relaxed from parallel spins, rougher runs with fewer k-points give the states these energies in meV per Fe, by the share of Fe–Fe pairs that are opposed: this order (all at 3.61 Å and none at 4.65 Å), −161; 2/3 at 3.61 Å and 2/3 at 4.65 Å, −107; half at 3.61 Å and 2/3 at 4.65 Å, −91; half at 3.61 Å and none at 4.65 Å, −87; parallel, 0. With each relaxed and with the full k-points, this state lies 166 meV per Fe below parallel spins. The list leaves out further states, from −68 up.", "Band gap (r²SCAN): 1.78 eV, direct, at the zone-boundary point k = (0.5, 0, 0.5). Here k is in the reciprocal axes of the conventional cell."]}, "run_times": {"this_calculation": ["ABINIT, r²SCAN single point, 13 runs: from 67 s (10 atoms, 108 k-points, light settings) to 12 min (20 atoms, 54 k-points, spin-polarised, light settings) on 16 vCPUs, summing to 64 min.", "The learned potential PET-OMat, finite-difference Hessian to precondition DFT's relaxation, 2 runs (10 atoms): 9 s each on 4 vCPUs (Intel Xeon).", "ABINIT, r²SCAN relaxation, 2 runs (10 atoms, spin-polarised, 2 steps): 4.8 min (100 k-points) and 7.4 min (4×4×4 k-mesh) on 16 vCPUs (AMD EPYC).", "ABINIT, r²SCAN single point with band energies (10 atoms, 245 k-points, bands at 189 k-points, spin-polarised): 8.2 min on 16 vCPUs (AMD EPYC).", "Together these used 23 vCPU-hours."]}}